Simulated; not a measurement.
{"formula": "Nd2Ti2O7", "space_group": "P2_1", "property": "the electronic and static permittivities, Born charges and optical vibrations at Γ", "method": {"name": "the dielectric response, starting from the crystal as relaxed in HSE06", "program": "our DFT code", "run_in": "HSE06", "by_quantity": ["birefringence: HSE06, of the electrons alone, at long wavelengths; in size", "refractive index: HSE06, of the electrons alone, at long wavelengths"], "in_general": "Perturbation theory gives the electronic permittivity and, except in most magnets, the Born charges. Where it can't take the ground state's functional, another stands in. Harmonic vibrations give the ions' part. Against measurements, r²SCAN's electronic permittivity was typically 5% off (HSE06's 2%), at worst 31% high or 66% low, and the top frequency 3%. Across 120 crystals, r²SCAN's static permittivity was typically 4% off below 20, and 21% above. Our DFT code gives the electrons' response and force constants. A repeat uses VASP. Our own scripts take slopes where runs give only forces or Berry phases, impose symmetry and sum rules, find the modes, and apply Gonze and Lee's formulas.", "caveats": ["Our DFT code calculated the response to a field and the vibrations at Γ by perturbation theory in HSE06, for the relaxed crystal. The force constants come from a coarser k-mesh than usual, and are corrected by the change that r²SCAN shows between the two. The field's k-mesh was a little too coarse. So the response is corrected by two thirds of the change that r²SCAN shows from that mesh to a converged one, since HSE06's electronic permittivity changed by about that share in our tests.", "Our PAW files hold the 4f electrons of Nd in the core, as those of a trivalent ion, so its 4f moments and levels are left out unless a method treats that shell by name."]}, "values": {"electronic_permittivity": 4.66, "static_permittivity": 35.8, "refractive_index": 2.159, "birefringence": 0.088, "lowest_optical_vibration_at_Γ_in_cm⁻¹": 58, "highest_vibration_at_Γ_without_the_longitudinal_shift_in_cm⁻¹": 833, "highest_vibration_at_Γ_with_the_longitudinal_shift_in_cm⁻¹": 866}, "structure": {"cell": {"a": 7.64, "b": 5.473, "c": 13.118, "beta": 98.44}, "sites": [["Nd", "2a", 0.1453, 0, 0.0708], ["Nd", "2a", 0.2295, 0.5985, 0.4117], ["Nd", "2a", 0.2815, 0.1099, 0.6214], ["Nd", "2a", 0.351, 0.5694, 0.8822], ["Ti", "2a", 0.0315, 0.5941, 0.6199], ["Ti", "2a", 0.0725, 0.0684, 0.8201], ["Ti", "2a", 0.4139, 0.5598, 0.1747], ["Ti", "2a", 0.4719, 0.0958, 0.3776], ["O", "2a", 0.0219, 0.9113, 0.683], ["O", "2a", 0.0434, 0.337, 0.5199], ["O", "2a", 0.078, 0.802, 0.9051], ["O", "2a", 0.1153, 0.3992, 0.7267], ["O", "2a", 0.1298, 0.2847, 0.9277], ["O", "2a", 0.1736, 0.6611, 0.1941], ["O", "2a", 0.2228, 0.0424, 0.3908], ["O", "2a", 0.2728, 0.6856, 0.5922], ["O", "2a", 0.3272, 0.0051, 0.8057], ["O", "2a", 0.3734, 0.2779, 0.1129], ["O", "2a", 0.4095, 0.7676, 0.0597], ["O", "2a", 0.4322, 0.4155, 0.3189], ["O", "2a", 0.4673, 0.338, 0.522], ["O", "2a", 0.4973, 0.4039, 0.7296]], "relaxed_in": "HSE06", "starting_structure": "a measured one from the Crystallography Open Database"}, "notes_on_the_results": {"notes": ["Our DFT code calculated the response to a field and the vibrations at Γ by perturbation theory in HSE06, for the relaxed crystal. The force constants come from a coarser k-mesh than usual, and are corrected by the change that r²SCAN shows between the two. The field's k-mesh was a little too coarse. So the response is corrected by two thirds of the change that r²SCAN shows from that mesh to a converged one, since HSE06's electronic permittivity changed by about that share in our tests. Uncorrected, its mean is 4.62.", "Electronic permittivity ε∞, with the ions held: 4.79 along b, and from 4.42 to 4.77 in the plane of a and c, with a mean of 4.66. Well below the gap and above the vibrations, the mean gives a refractive index of 2.159, and the birefringence is 0.088.", "Born charges in e, as means over directions, with their range over an element's sites: Nd +3.88 to +4.27, Ti +5.30 to +5.47, O −2.92 to −2.52.", "Static permittivity, with the ions free and the cell held: 33.8 along b, and from 25.6 to 48.1 in the plane of a and c, with a mean of 35.8. Of the 31.2 that the ions add to the mean, 4.26 comes from the vibration at 214 cm⁻¹ (kinetic energy 48% O, 40% Ti and 12% Nd). The lowest vibration that adds 0.1 or more is at 58 cm⁻¹ (76% Nd, 13% O and 11% Ti), and adds 1.62. The polar vibrations' mean frequency, weighted by what each adds and taken over inverse squares, is 136 cm⁻¹.", "Optical vibrations at Γ, without the longitudinal shift, run from 58 to 833 cm⁻¹, and number 129. The lowest one's kinetic energy is 76% Nd, 13% O and 11% Ti, and the highest one's 86% O and 14% Ti. With the field that a long polar wave brings, the highest frequency in any direction is 866 cm⁻¹, and that vibration's kinetic energy is 81% O and 19% Ti."]}, "run_times": {"this_calculation": ["Our DFT code, HSE06 DFPT Γ-point phonons with their ground state (44 atoms, 9 k-points): 2.4 h on 32 vCPUs (AMD EPYC).", "Our DFT code, r²SCAN DFPT Γ-point phonons with their ground state, 2 runs (44 atoms): 23 min (9 k-points) and 65 min (18 k-points) on 16 vCPUs (AMD EPYC).", "Our DFT code, HSE06 single point (44 atoms, 6 k-points): 3.7 min on 16 vCPUs (AMD EPYC).", "Our DFT code, HSE06 DFPT permittivity and Born charges with their ground state (44 atoms, 6 k-points): 17 min on 16 vCPUs (AMD EPYC).", "Our DFT code, r²SCAN DFPT permittivity and Born charges with their ground state, 2 runs (44 atoms): 1.7 min (6 k-points) and 16 min (18 k-points, 6×6×6 k-mesh for the field's response in a reduced basis) on 16 vCPUs.", "Together these used 112 vCPU-hours."]}}